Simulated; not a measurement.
{"formula": "Ba2HfTaS6", "space_group": "R-3m", "property": "optical response and colour of a metal", "method": {"name": "r²SCAN", "program": "dft", "known_error": "In our tests on 21 metals, its reflectance near 633 nm missed the measured one by 4 percentage points in the median, but by 19 to 28 in copper, TiN and AuAl₂, and in an earlier test by 38 in VN."}, "notes": ["The spectrum is that of independent particles, without local fields or spin–orbit coupling. The free electrons' damping isn't calculated, but taken as 0.1 eV. The transitions between bands are smeared by 0.1 eV, and their lifetimes, which would smooth peaks and dips, are left out.", "A reflectance is a flat surface's at normal incidence, and the colour is that of its mirror reflection in daylight. They and ε are means over polarisations. The film is free-standing and has that mean ε, and the sunlight is AM1.5G. The sphere is far smaller than the wavelength, and a value for a range is a mean over photon energy."], "caution": "Some of these results are doubtful; see the notes after them.", "structure": {"cell": {"a": 6.967, "c": 34.671}, "sites": [["Ba", "6c", 0, 0, 0.1269], ["Ba", "6c", 0, 0, 0.2924], ["Hf", "6c", 0, 0, 0.4167], ["Ta", "3a", 0, 0, 0], ["Ta", "3b", 0, 0, 0.5], ["S", "18h", 0.1643, 0.8357, 0.0401], ["S", "18h", 0.1645, 0.8355, 0.2078]], "relaxed_in": "r²SCAN", "starting_structure": "a calculated one from the Alexandria database"}, "values": {"unscreened_plasma_energy_of_free_electrons_eV": null, "polarisation_of_plasmon_and_onset": "none, as they are those of the mean ε", "lowest_plasmon_eV": null, "interband_onset_eV": null, "reflectance_percent": {"450 nm": 31, "550 nm": 32, "633 nm": 28, "650 nm": 27}, "permittivity_at_633_nm": {"ε1": 9.6, "ε2": 3.0}, "interband_ε2": {"0.5 eV": 14, "0.75 eV": 10, "1 eV": 6.4, "1.25 eV": 3.0, "1.5 eV": 2.5, "2 eV": 3.2, "3 eV": 6.5, "5 eV": 5.9}, "colour_CIELAB": {"L*": 63, "a*": -5, "b*": 1, "C*": 5}, "sunlight_absorbed_by_an_opaque_piece_percent": 71, "daylight_through_a_10_nm_film_percent": 53, "width_of_hyperbolic_range_eV": 0.0, "absorption_of_a_small_sphere_in_water_um2_per_um3": {"400 to 700 nm": 9.8, "700 to 1350 nm": 4.8}, "mean_interband_ε2_from_800_to_2500_nm": 6.8}, "ground_state": {"method": "r²SCAN", "program": "dft", "energy_above_hull_meV_per_atom": 49, "magnetic_order": "none"}, "notes_on_the_results": {"notes": ["In this method it is a semimetal, whose few free carriers depend on how the Fermi level is smeared. Their plasma energy comes out about 0.3 eV (0.3 across c and 0.2 along c), which is too rough to count as a value, and the plasmon gets none either.", "Up to 8 eV, the mean ε₂ of the transitions between bands has local peaks of 14 at 0.5 eV, 8.0 at 2.5 eV and 6.9 at 6.0 eV. It is already over 1 at 0.3 eV, the lowest energy that is looked at, so no onset is given.", "Between 0.5 and 5 eV, a small sphere of it in water absorbs with its most prominent peak at 1.08 eV, where its cross-section for each volume is 9.1 μm² per μm³ and ε is −0.62 + 4.4i for the polarisation that absorbs most. By 5 eV that cross-section has risen further, to 34. The sphere's plasmon needs ε₁ near −3.5 and a small ε₂.", "From 0.70 eV to 1.11 eV, ε₁ is negative for one polarisation and positive for another, and that is the widest of several such stretches. But to count as hyperbolic it has to be larger in size than ε₂ in both, and no such range is 0.05 eV wide. Within that stretch it comes nearest at 0.96 eV, where ε is 8.2 + 6.9i across c and −3.1 + 8.0i along c.", "The remaining notes are on the crystal's structure and ground state.", "The ground state's bands, in r²SCAN, touch or overlap only slightly, and that functional can close a real gap.", "Spin–orbit coupling takes the ground state's density of states at the Fermi level from 0.09 to 0.12 per eV per atom."]}, "run_times": {"this_property": ["r²SCAN single point with independent-particle optics (20 atoms, 196 k-points, 270 bands, k·p interpolation between the k-points): 1.7 min on 16 vCPUs (Intel Xeon)."]}}